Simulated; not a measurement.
{"formula": "CaHf4N5", "space_group": "R-3m", "property": "orbital make-up of the electronic states", "method": {"name": "r²SCAN, with Löwdin's projections of the states", "program": "our DFT code", "known_error": "In our tests on 61 crystals, our DFT code and VASP agreed within 0.05 eV on a centre and 1 point on a share nine times in ten, but another choice of orbitals often changes a share by 10 to 60% of itself, and typically moves a centre by 0.1 eV, or by 0.3 for an early metal's d and 0.7 for a metal's p."}, "notes": ["Our DFT code projects the states on free atoms' orbitals, made orthogonal by Löwdin's method, and our own script averages over energy, so counts and shares are approximate.", "A shell's centre is the mean energy of the middle 80% of its filled states, over all its element's atoms, and its marks are the means around their 10% and 90% points. Its count includes its share of the bonds, so a formally empty shell has one too.", "What a shell has below the lowest energy that is counted, as in the 2s bands of N, O and F, is left out, so its count can be short.", "Energies are from the Fermi level, and states are counted down to −12 eV. A shell may have gaps between its marks, so its centre is a mean and needn't be a level. Weight in a distant band can pull a mark far out, and the centre too.", "Densities of states are of both spins, and are converged to about 5%, except beside narrow peaks and in dips. Those at the Fermi level are averaged over about 0.1 eV, so beside a steep edge they take in its tail.", "The rest of the states lies in shells that aren't named, such as most elements' outer s, or in no orbital, as between the atoms. Most metals' empty p shells aren't projected on, so their neighbours' counts and shares take in part of that weight.", "The empty d shell of Ca is projected on for the shares, and not for the counts.", "The d shell of Ca is wide enough to take in part of the neighbours' states, so its weight at the Fermi level can be too high.", "These states are calculated without spin–orbit coupling, which would split Hf 5d."], "values": {"filled_shells": {"Hf 5d": {"electrons_per_atom": 2.3, "centre_eV": -4.76, "lower_mark_eV": -7.3, "upper_mark_eV": -0.7}, "N 2p": {"electrons_per_atom": 4.2, "centre_eV": -5.15, "lower_mark_eV": -7.1, "upper_mark_eV": -3.3}}, "states_at_the_fermi_level_per_eV_per_atom": 0.25, "mean_states_per_eV_per_atom_in_ranges_from_the_fermi_level": {"−1.5 to 0 eV": 0.15, "−0.3 to 0 eV": 0.22, "0 to 0.3 eV": 0.25, "0 to 1.5 eV": 0.29}, "shares_at_the_fermi_level_percent": {"Hf 5d": 73, "N 2p": 17, "Ca 3d": 6, "the rest": 4}, "states_at_the_fermi_level_per_eV_per_atom_of_its_element": {"Ca 3d": 0.14, "Hf 5d": 0.46, "N 2p": 0.086}}, "structure": {"cell": {"a": 3.229, "c": 40.2}, "sites": [["Ca", "3a", 0, 0, 0], ["Hf", "6c", 0, 0, 0.1987], ["Hf", "6c", 0, 0, 0.4023], ["N", "3b", 0, 0, 0.5], ["N", "6c", 0, 0, 0.1019], ["N", "6c", 0, 0, 0.2934]], "relaxed_in": "r²SCAN", "starting_structure": "a calculated one, made by putting other elements into a structure from the Materials Project or the Crystallography Open Database and relaxing it with the learned potential PET-OMat"}, "ground_state": {"method": "r²SCAN", "program": "our DFT code", "energy_above_hull_meV_per_atom": 18, "magnetic_order": "none"}, "notes_on_the_results": {"notes": ["Within 1.5 eV of the Fermi level the density of states, per eV and atom and averaged over about 0.1 eV, is highest (0.37) at +1.15 eV. Within 1.5 eV of the Fermi level it is lowest (0.084) at the lower end of that range."]}, "run_times": {"this_property": ["Our DFT code, r²SCAN single point with density of states, 2 runs (10 atoms, 13×13×13 k-mesh, 23×23×23 k-mesh for the density of states): 58 to 63 s each on 16 vCPUs (AMD EPYC).", "Of these, the runs added for the analysis of the shells (methods run: r²SCAN) used 17 vCPU-minutes.", "Of these, the runs added for the analysis of the Fermi level (methods run: r²SCAN) used 15 vCPU-minutes.", "A calculation may also rest on runs that weren't added for it."]}}